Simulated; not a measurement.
{"formula": "Ba5P4", "space_group": "Cmce", "property": "barrier to an ion's migration", "of": {"ion": "Ba", "charge": 2, "mechanism": "interstitial", "path": "the easiest"}, "method": {"name": "a search for hops in the learned potential PET-MAD, which gave no path to be calculated in r²SCAN+rVV10", "program": "UPET 0.3.1 and ASE 3.30", "known_error": "For insulators' own interstitials we have compared only four barriers with measurements, and plain r²SCAN was 0.2 to 0.4 eV too low for F in three fluorites, and 0.06 for Ag in AgBr."}, "notes": ["Within one search, any second potential only recalculates the energies, with no atom moved, and its figures aren't given here.", "The remaining notes are on the crystal's structure and ground state.", "The gap in r²SCAN+rVV10 is typically 20 to 30% too narrow, by our tests."], "values": {"barrier_eV": null}, "structure": {"cell": {"a": 16.526, "b": 8.346, "c": 8.429}, "sites": [["Ba", "4a", 0, 0, 0], ["Ba", "16g", 0.1471, 0.1686, 0.3359], ["P", "8d", 0.1975, 0, 0], ["P", "8f", 0, 0.0977, 0.5961]], "relaxed_in": "r²SCAN+rVV10", "starting_structure": "a calculated one from the Materials Project"}, "ground_state": {"method": "r²SCAN+rVV10", "program": "dft", "energy_above_hull_meV_per_atom": 0, "magnetic_order": "none"}, "notes_on_the_results": {"notes": ["No barrier is given, since in the learned potential PET-MAD the atoms round the interstitial rearrange too far for it to be followed from site to site. That rests on structures that the potential relaxed and DFT didn't."]}, "run_times": {"this_property": ["The learned potential PET-MAD, relaxations and nudged elastic bands for an interstitial's hops, unfinished (73 atoms): 48 s on 16 vCPUs (Intel Xeon)."]}}